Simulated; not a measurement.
{"formula": "HoRu2SiC", "space_group": "Cmcm", "property": "relaxed structure and formation energy", "method": {"name": "r²SCAN", "program": "our DFT code", "known_error": "On compounds of trivalent lanthanides with 4f in the core in our tests, it missed measured volumes by 1.5% and five formation enthalpies by 0.1 eV per atom on average. Its competing phases and elements may have used any of our builds. Put on one zero, their energies agreed within 0.13 meV per atom in nine of ten, but about one magnetic run in fifty ended in another state."}, "notes": ["A learned potential took the relaxation's first steps, and DFT finished it. No distortion of lower symmetry was looked for, except any that an order of spins or orbitals brings, so the crystal may be unstable against one.", "The hull is built from a list of measured and predicted phases of these elements, in the same method. Most of those were relaxed by a learned potential and then loosely by DFT, which in a few left the potential's cell as it was.", "The states at the Fermi level are averaged over about 0.1 eV.", "Our list of phases has no other structure of this formula, so none was compared.", "Ho is calculated as trivalent, with its 4f electrons held in the core, so their moment and levels are left out. Its PAW file is pslibrary's, regenerated with an added f projector that was set by agreement with VASP.", "Holding 4f in the core leaves false steps in formation energy from one lanthanide to the next. The energy above the hull mostly cancels these steps. A frozen 4f shell overstates the lanthanides' contraction."], "structure": {"cell": {"a": 3.772, "b": 11.056, "c": 7.097}, "sites": [["Ho", "4c", 0, 0.4524, 0.25], ["Ru", "8f", 0, 0.1637, 0.0565], ["Si", "4c", 0, 0.7309, 0.25], ["C", "4a", 0, 0, 0]], "relaxed_in": "r²SCAN", "before_relaxation": {"source": "a calculated one from the Materials Project", "space_group": "Cmcm", "cell": {"a": 3.79, "b": 11.152, "c": 7.149}, "sites": [["Ho", "4c", 0, 0.4533, 0.25], ["Ru", "8f", 0, 0.1638, 0.0568], ["Si", "4c", 0, 0.7316, 0.25], ["C", "4a", 0, 0, 0]]}}, "values": {"formation_energy_eV_per_atom": -0.707, "energy_above_hull_meV_per_atom": 0, "band_gap_eV": 0.0, "states_at_fermi_level_per_eV_per_atom": 0.44, "unenhanced_sommerfeld_coefficient_mJ_per_K2_per_mol_of_atoms": 1.03, "density_g_per_cm3": 9.14, "volume_Å3_per_atom": 14.8, "magnetic_order_without_4f_moments": "none", "dimensions_of_bonding": 3, "is_polar": false, "nearest_neighbours_Å": {"Ru–C": 1.85, "Ru–Si": 2.45, "Ho–C": 2.64}, "neighbours": {"Ho": "4 C at 2.64 Å, 3 Si (1 at 3.08 and 2 at 3.09 Å), 10 Ru (4 at 3.15, 4 at 3.30 and 2 at 3.47 Å) and 4 Ho (2 at 3.70 and 2 at 3.77 Å)", "Ru": "1 C at 1.85 Å, 3 Si (2 at 2.45 and 1 at 2.47 Å), 3 Ru (1 at 2.75 and 2 at 2.80 Å) and 5 Ho (2 at 3.15, 2 at 3.30 and 1 at 3.47 Å)", "Si": "6 Ru (4 at 2.45 and 2 at 2.47 Å) and 3 Ho (1 at 3.08 and 2 at 3.09 Å)", "C": "2 Ru at 1.85 Å (180° apart) and 4 Ho at 2.64 Å [CRu₂Ho₄ octahedron, uneven bonds]"}, "shortest_distances_of_other_pairs_Å": {"Si–Si": 3.77}, "lowest_mixture_of_other_formulas": [{"formula": "HoRu2Si2", "space_group": "I4/mmm", "share_of_atoms": 0.5, "formation_energy_eV_per_atom": -0.976, "structure_is_from": "the Materials Project"}, {"formula": "Ho10Ru10C19", "space_group": "Cm", "share_of_atoms": 0.39, "formation_energy_eV_per_atom": -0.376, "structure_is_by_analogy": true}, {"formula": "Ru", "share_of_atoms": 0.1}, {"formula": "C", "share_of_atoms": 0.01}], "energy_above_that_mixture_meV_per_atom": -72}, "notes_on_the_results": {"notes": ["Through its 4 C, Ho shares edges with 4 Ho, and corners with 4 Ho (Ho–C–Ho 180°). That count leaves out Ru and Si.", "The formation energy is relative to hcp Ho (taken without spin, though weak 5d moments would lower that metal by about 20 meV per atom in r²SCAN with 4f frozen), hcp Ru, diamond Si and graphite.", "The relaxed crystal is itself among the listed phases, one from the Materials Project, and the Materials Project or the COD lists a sample in its space group.", "No lower state came from starting with parallel or opposed spins."]}, "run_times": {"relaxation_and_ground_state": ["The learned potential PET-OMat, first guess at the structure, which DFT may not use (10 atoms): 9 s on 4 vCPUs (AMD EPYC).", "Our DFT code, r²SCAN single point, 8 runs (10 atoms): from 9 s (240 k-points, light settings) to 21 s (240 k-points, spin-polarised, light settings) on 4 vCPUs (AMD EPYC), summing to 2.1 min.", "Our DFT code, r²SCAN single point, 3 runs (spin-polarised, light settings): from 9 s (10 atoms, 240 k-points) to 16 s (20 atoms, 120 k-points) on 16 vCPUs (AMD EPYC), summing to 40 s.", "Our DFT code, r²SCAN relaxation (10 atoms, 240 k-points, 5 steps): 8 s on 16 vCPUs (AMD EPYC).", "Our DFT code, r²SCAN single point with band energies (10 atoms, 288 k-points, bands at 264 k-points): 10 s on 16 vCPUs (AMD EPYC).", "Together these used 25 vCPU-minutes."]}}